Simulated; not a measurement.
{"formula": "YbIrIn5", "space_group": "P4/mmm", "property": "electric field gradients and quadrupole couplings", "method": {"name": "r²SCAN", "program": "dft", "known_error": "In our tests on 74 crystals, 83 quadrupole couplings of various elements lay typically 10% from the measured ones, and within 25% four times in five, though small ones can be far off."}, "notes": ["Spin–orbit coupling is left out, which can move the gradients at and beside Yb, Ir and In. In our tests it moved some heavy elements' by next to nothing, and Bi's in Bi₂Se₃ by over half.", "The remaining notes are on the crystal's structure and ground state.", "r²SCAN binds trivalent Yb too weakly, by about 0.6 eV for each Yb atom beyond its usual error, and divalent YbCl₂ by 0.4, in our tests against measurement. It also puts Yb's filled 4f levels too high, which narrows the gap of a compound of divalent Yb or closes it."], "caution": "Some of these results are doubtful; see the notes after them.", "structure": {"cell": {"a": 4.635, "c": 7.448}, "sites": [["Yb", "1a", 0, 0, 0], ["Ir", "1b", 0, 0, 0.5], ["In", "1c", 0.5, 0.5, 0], ["In", "4i", 0, 0.5, 0.2996]], "relaxed_in": "r²SCAN", "starting_structure": "a measured one from the Crystallography Open Database"}, "values": {"sites": null}, "ground_state": {"method": "r²SCAN", "program": "dft", "energy_above_hull_meV_per_atom": 0, "magnetic_order": "none"}, "notes_on_the_results": {"notes": ["The gradients are for atoms at rest. Vzz is the tensor's principal value of largest size, in 10²¹ V/m², and η its asymmetry. C_Q is the size of eQVzz/h, for ¹⁹¹Ir, which has spin 3/2 and Q = +816 mb (Stone, IAEA, INDC(NDS)-0833, 2021). A site's number counts its element's sites in the structure's order. None is given as a value, since a gradient at Ir didn't settle.", "The gradient at Ir didn't settle, since its Vzz of about +1.02 changes by 0.42 on a coarser mesh of k-points.", "Vzz at other sites: Yb +0.01, In1 +6.45, In2 +21.6. Vzz at Yb is unsure, since the f shell may be partly filled, and this calculation can't be relied on for which of its orbitals are filled.", "At another element's site that isn't called unsure, a coarser mesh of k-points may change the gradient by up to a quarter, or by 0.04 × 10²¹ V/m² where it is small.", "The remaining notes are on the crystal's structure and ground state.", "Spin–orbit coupling takes the ground state's density of states at the Fermi level from 0.37 to 0.49 per eV per atom."]}, "run_times": {"this_property": ["r²SCAN single point with electric field gradients (7 atoms, 2,592 k-points, 800 eV cutoff): 51 s on 16 vCPUs (AMD EPYC).", "r²SCAN single point with electric field gradients (7 atoms, 1,210 k-points, 800 eV cutoff): 98 s on 4 vCPUs (AMD EPYC).", "Together these used 20 vCPU-minutes."]}}